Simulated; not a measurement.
{"formula": "Na2LiNi3O6", "space_group": "P-1", "property": "Bader charges", "method": {"name": "r²SCAN+U (U = 2.4 eV on Ni), with Bader's analysis of the density", "program": "our DFT code", "known_error": "In our tests on over 100 crystals, our DFT code's and VASP's mean charges of an element differed by 0.01 e in the median, and by about 0.3 e at most, in perchlorates, where our DFT code's match a calculation with all the electrons."}, "notes": ["A Bader charge is not an oxidation state: in a salt it's usually smaller, and in an alloy it also counts how the atoms share the space.", "Our own script averages the atoms' charges, and gives any maximum of the density on a bond between two like atoms of a non-metal or metalloid to those atoms.", "The remaining notes are on the crystal's structure and ground state.", "In our tests on oxides, the gap in r²SCAN with a U missed measured ones by 0.5 eV on average, and was about as often too wide as too narrow.", "r²SCAN+U can choose the wrong magnetic order, or give one to a crystal that really has none."], "values": {"mean_charges_e": {"Na": 0.86, "Li": 0.91, "Ni": 1.43, "O": -1.15}, "mean_basin_volumes_Å3": {"Na": 7.0, "Li": 3.3, "Ni": 7.7, "O": 12.1}}, "structure": {"cell": {"a": 2.987, "b": 6.116, "c": 6.637, "alpha": 72.23, "beta": 77.99, "gamma": 86.25}, "sites": [["Na", "2i", 0.3336, 0.6688, 0.3314], ["Li", "1a", 0, 0, 0], ["Ni", "1c", 0, 0.5, 0], ["Ni", "2i", 0.3308, 0.1635, 0.3322], ["O", "2i", 0.1266, 0.6068, 0.6965], ["O", "2i", 0.2045, 0.0607, 0.6435], ["O", "2i", 0.4534, 0.2598, 0.0262]], "relaxed_in": "r²SCAN+U (U = 2.4 eV on Ni)", "starting_structure": "a calculated one from the Materials Project"}, "ground_state": {"method": "r²SCAN+U", "program": "our DFT code", "energy_above_hull_meV_per_atom": 20, "magnetic_order": "antiferromagnetic"}, "run_times": {"this_property": ["Our DFT code, r²SCAN+U single point with Bader charges (24 atoms, 200 k-points, spin-polarised): 90 s on 16 vCPUs (Intel Xeon)."]}}